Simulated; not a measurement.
{"formula": "Ca2MgBi2", "space_group": "P2_1/c", "property": "electric field gradients and quadrupole couplings", "method": {"name": "r²SCAN+rVV10", "program": "dft", "known_error": "In our tests on 74 crystals, 83 quadrupole couplings of various elements lay typically 10% from the measured ones, and within 25% four times in five, though small ones can be far off."}, "notes": ["The gradients are for atoms at rest. Vzz is the tensor's principal value of largest size. A coupling is the size of eQVzz/h, for the isotope's tabulated quadrupole moment Q (Stone, IAEA, INDC(NDS)-0833, 2021, and for Bi arXiv:2503.19488). A site's number counts its element's sites in the structure's order. The gradients are calculated with harder PAW data than usual, which can change the gradients at elements other than Bi by about a tenth.", "Spin–orbit coupling is left out, which can move the gradients at and beside Bi. In our tests it moved some heavy elements' by next to nothing, and Bi's in Bi₂Se₃ by over half.", "The remaining notes are on the crystal's structure and ground state.", "The ground state's two gaps alone don't show whether spin–orbit coupling has inverted the bands.", "Without spin–orbit coupling, the gap in r²SCAN+rVV10 of a compound of Pb, Bi or Po can be far wider than the real one, as it is in PbTe and Bi₂Te₃.", "With spin–orbit coupling a gap in r²SCAN+rVV10 is usually too narrow, unless the bands are inverted, so it needn't be nearer the real one than the gap without."], "caution": "Some of these results are doubtful; see the notes after them.", "structure": {"cell": {"a": 9.611, "b": 8.31, "c": 7.824, "beta": 92.15}, "sites": [["Ca", "4e", 0.0903, 0.2468, 0.0083], ["Ca", "4e", 0.3412, 0.7069, 0.4909], ["Mg", "4e", 0.3782, 0.0846, 0.339], ["Bi", "4e", 0.1235, 0.5687, 0.7537], ["Bi", "4e", 0.3716, 0.0891, 0.7259]], "relaxed_in": "r²SCAN+rVV10", "starting_structure": "a calculated one from the Alexandria database"}, "values": {"sites": {"Ca1": {"Vzz_1e21_V_per_m2": -1.28, "asymmetry": 0.94, "isotope": "43Ca", "quadrupole_coupling_size_MHz": 1.27, "highest_NQR_line_MHz": 0.245}, "Ca2": {"Vzz_1e21_V_per_m2": -1.22, "asymmetry": 0.84, "isotope": "43Ca", "quadrupole_coupling_size_MHz": 1.2, "highest_NQR_line_MHz": 0.238}, "Mg": {"Vzz_1e21_V_per_m2": 1.05, "asymmetry": 0.53, "isotope": "25Mg", "quadrupole_coupling_size_MHz": 5.03, "highest_NQR_line_MHz": 1.44}, "Bi1": {"Vzz_1e21_V_per_m2": 12.7, "asymmetry": 0.79, "Vzz_axis": "towards a neighbouring Mg", "isotope": "209Bi", "quadrupole_coupling_size_MHz": 129, "highest_NQR_line_MHz": 20.4}, "Bi2": {"Vzz_1e21_V_per_m2": 11.6, "asymmetry": 0.88, "Vzz_axis": "at 46° to its shortest bond (to Mg)", "isotope": "209Bi", "quadrupole_coupling_size_MHz": 118, "highest_NQR_line_MHz": 18.4}}}, "ground_state": {"method": "r²SCAN+rVV10", "program": "dft", "energy_above_hull_meV_per_atom": 26, "magnetic_order": "none"}, "notes_on_the_results": {"notes": ["By Löwdin's projections, Bi1's p orbital along the axis of Vzz holds 1.44 electrons, and the two across it 1.48 each on average; Bi2's p orbital along the axis of Vzz holds 1.50 electrons, and the two across it 1.51 each on average. These counts move charge from anions to cations, so they compare only between sites with like neighbours, and to about 0.03 electron. In our tests an imbalance of under 0.2 electron followed the gradient poorly.", "Where the asymmetry is near 1, Vzz's sign and axis say little.", "The remaining notes are on the crystal's structure and ground state.", "The crystal lies 26 meV per atom above another structure of this formula, one from OQMD in space group Cmc2_1."]}, "run_times": {"this_property": ["r²SCAN+rVV10 single point with electric field gradients (20 atoms, 72 k-points, 800 eV cutoff): 63 s on 16 vCPUs (Intel Xeon).", "r²SCAN+rVV10 single point (20 atoms, 72 k-points): 30 s on 16 vCPUs (Intel Xeon).", "Together these used 25 vCPU-minutes."]}}